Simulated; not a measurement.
{"formula": "NaTi5Se8", "space_group": "C2/m", "property": "surface energy and work function", "of": {"face": "(1 0 0)", "termination": "Se, with Ti at 0.52 Å beneath it as cut"}, "method": {"name": "r²SCAN on a slab", "program": "dft", "known_error": "In our r²SCAN tests on four faces of Fe and Ni, work functions were 0.25 to 1.0 eV too low, and Fe's mean surface energy matched measurement; other magnets' are untested."}, "notes": ["The surface stress is rough: in our test on one face of a metal, it went from 0.8 to 1.9 N/m with the mesh and the thickness.", "The moments are sizes, for each element's outermost atoms, however deep those lie. Each is within a sphere whose radius is about 0.4 of its atom's shortest bond, so a change in that bond at the face changes the value by that alone.", "The cut breaks 12.2 Ti–Se (2.50 to 2.72 Å) and 6.1 Ti–Ti (3.27 Å) bonds per nm², for the two new faces together.", "The slab is bare and stoichiometric. A learned potential (PET-OMat) chose its cut and starting positions, from which r²SCAN relaxed it, with its middle held. A reconstruction may have been missed, and no other thickness was tried.", "The remaining notes are on the crystal's structure and ground state.", "Without a U, r²SCAN can turn an insulating sulfide or selenide with moments into a metal, as r²SCAN did GaV₄S₈ in our tests, though most such metals had no gap in HSE06 either.", "r²SCAN can give a metal moments that are too large, or that the real one lacks, and can choose the wrong order."], "caution": "Some of these results are doubtful; see the notes after them.", "values": {"surface_energy_J_per_m2": 0.66, "work_function_eV": 4.66, "tensile_surface_stress_averaged_over_directions_N_per_m": 1.1, "outer_atoms_move_out_from_slab_middle_A": {"Se": 0.09}, "moment_within_spheres_of_topmost_atoms_μB": {"Ti": 0.35}, "their_moment_within_spheres_in_the_crystal_μB": {"Ti": 0.77}}, "structure": {"cell": {"a": 18.872, "b": 3.623, "c": 9.08, "beta": 104.78}, "sites": [["Na", "2a", 0, 0, 0], ["Ti", "2d", 0, 0.5, 0.5], ["Ti", "4i", 0.1488, 0, 0.4812], ["Ti", "4i", 0.2097, 0, 0.8523], ["Se", "4i", 0.0748, 0, 0.6714], ["Se", "4i", 0.2616, 0, 0.3446], ["Se", "4i", 0.3403, 0, 0.0037], ["Se", "4i", 0.4185, 0, 0.6944]], "relaxed_in": "r²SCAN", "starting_structure": "a calculated one from the Materials Project", "slab": {"atoms": 28, "thickness_A": 18.2, "surface_cell": {"a": 3.62, "b": 9.08, "gamma": 90.0}}}, "ground_state": {"method": "r²SCAN", "program": "dft", "energy_above_hull_meV_per_atom": 16, "magnetic_order": "ferromagnetic", "kind_of_order_is_decided_in_this_method": false}, "notes_on_the_results": {"notes": ["Relaxing moves Se atoms by up to 1.3 Å, so the values are of a face that has rearranged, and may no longer end as it was cut.", "The final run leaves forces of up to 0.28 eV/Å, so the slab isn't fully relaxed.", "The slab was started in the crystal's magnetic order, and no other was tried, but the spins of some Ti atoms near a face turned over.", "The remaining notes are on the crystal's structure and ground state.", "The magnetic order is undecided, since the lowest states are too close to rank with confidence."]}, "run_times": {"this_property": ["The learned potential PET-OMat, first guess at the structure, which DFT may not use (14 atoms): 10 s on 4 vCPUs (Intel Xeon).", "The learned potential PET-OMat, screening and relaxations of candidate slabs, 3 runs (at most 96 atoms): from 66 s (1 face) to 7.7 min (16 faces) on 16 vCPUs, summing to 10 min.", "r²SCAN relaxation in a fixed cell, 3 runs (spin-polarised, cell with vacuum): from 75 s (28 atoms, 40 k-points, 6 steps) to 3.9 min (84 atoms, 8 k-points, 7 steps) on 16 vCPUs (AMD EPYC), summing to 8.4 min.", "r²SCAN single point, 6 runs (spin-polarised): from 62 s (14 atoms, 648 k-points) to 7.6 min (84 atoms, 18 k-points, cell with vacuum) on 16 vCPUs, summing to 17 min.", "Together these used 9.5 vCPU-hours.", "These runs were for 3 cuts of its faces together."]}}